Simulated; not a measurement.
{"formula": "Cu2AuF8", "space_group": "C2/m", "property": "a calculation that gave no result", "of": {"calculation": "magnetocrystalline anisotropy", "settings": {"functional": "r2SCAN", "self-consistent": false}}, "method": {"name": "magnetocrystalline anisotropy, for the crystal as relaxed in r²SCAN+U+rVV10 (U = 3 eV on Cu)", "program": "dft"}, "notes": ["The remaining notes are on the crystal's structure and ground state.", "r²SCAN+U+rVV10 can choose the wrong magnetic order, or give one to a crystal that really has none."], "caution": "The crystal's structure or ground state is in some doubt; see the notes after the results.", "structure": {"cell": {"a": 8.894, "b": 4.951, "c": 8.787, "beta": 132.8}, "sites": [["Cu", "4i", 0.0826, 0, 0.4045], ["Au", "2a", 0, 0, 0], ["F", "4i", 0.167, 0, 0.6753], ["F", "4i", 0.3302, 0, 0.49], ["F", "8j", -0.0255, 0.2462, 0.1497]], "relaxed_in": "r²SCAN+U+rVV10 (U = 3 eV on Cu)", "starting_structure": "a calculated one from the Alexandria database"}, "ground_state": {"method": "r²SCAN+U+rVV10", "program": "dft", "energy_above_hull_meV_per_atom": 159, "magnetic_order": "ferromagnetic", "kind_of_order_is_decided_in_this_method": false}, "notes_on_the_results": {"notes": ["The anisotropy is not settled, since the spins' response to spin–orbit coupling could not be solved.", "The remaining notes are on the crystal's structure and ground state.", "The crystal's relaxation moved far from the starting structure.", "The magnetic order is undecided, since the lowest states are too close to rank with confidence.", "The crystal comes out as a metal with its U, which suits insulators: a U favours moments, and an order of charges or orbitals that would open a gap can be missed."]}, "run_times": {"this_calculation": ["r²SCAN single point with force-theorem magnetic anisotropy, stopped by an error (11 atoms, 300 k-points, spin-polarised): 45 s on 16 vCPUs (Intel Xeon)."]}}